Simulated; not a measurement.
{"formula": "Ba2Hf3S8", "space_group": "C2/m", "property": "dielectric response", "method": {"name": "r²SCAN perturbation theory for the field, and r²SCAN+rVV10 finite displacements for the vibrations, at 0 K", "program": "dft", "known_error": "In our tests against measurements, in r²SCAN, electronic permittivities over 5, in transition metals' compounds, were typically 16% too high (12 crystals), and static ones under 20 in those compounds were 13% off (10, mostly measured at room temperature)."}, "notes": ["The indices and the reflectance, at normal incidence, hold well below the gap and above the vibrations, and the polarisability is by Clausius and Mossotti's relation. A single permittivity is a mean over directions, and the single index and the reflectance follow from the mean electronic permittivity. The principal indices are listed lowest first, and the birefringence is their spread.", "Tensors have x along a and y in the plane of a and b, and a Born tensor is that of the atom at its site's listed position, with a row for each direction of the field. An element's sites are numbered in the structure's order.", "The listed frequencies are harmonic, at Γ and transverse, with each degenerate set given once. Stability away from Γ wasn't calculated.", "The values leave out spin–orbit coupling.", "The remaining notes are on the crystal's structure and ground state.", "The gap in r²SCAN+rVV10 is typically 20 to 30% too narrow, by our tests."], "structure": {"cell": {"a": 14.876, "b": 7.57, "c": 6.53, "beta": 108.08}, "sites": [["Ba", "4i", 0.2631, 0, 0.8274], ["Hf", "2a", 0, 0, 0], ["Hf", "4h", 0, 0.2617, 0.5], ["S", "4i", 0.0983, 0, 0.3969], ["S", "4i", 0.3909, 0, 0.5355], ["S", "8j", 0.0987, 0.2317, 0.8921]], "relaxed_in": "r²SCAN+rVV10", "starting_structure": "a calculated one from the Alexandria database"}, "values": {"static_permittivity": 17.4, "electronic_permittivity": 5.65, "ionic_permittivity": 11.8, "refractive_index": 2.38, "principal_refractive_indices": [2.208, 2.439, 2.473], "birefringence": 0.266, "reflectance_below_the_gap": 0.166, "electronic_polarisability_Å3_per_formula_unit": 50.7, "static_permittivity_tensor": [[11.6, 0, -2.4], [0, 21.8, 0], [-2.4, 0, 18.9]], "electronic_permittivity_tensor": [[4.92, 0, -0.23], [0, 6.12, 0], [-0.23, 0, 5.9]], "born_charges_e": [{"site": "Ba", "mean": 2.88, "tensor": [[3.93, 0, 0.56], [0, 2.21, 0], [0.78, 0, 2.52]]}, {"site": "Hf1", "mean": 5.19, "tensor": [[4.01, 0, -2.15], [0, 4.81, 0], [-2.61, 0, 6.76]]}, {"site": "Hf2", "mean": 4.65, "tensor": [[2.4, 0, -0.04], [0, 6.6, 0], [0.07, 0, 4.93]]}, {"site": "S1", "mean": -2.58, "tensor": [[-1.66, 0, 0.06], [0, -2.88, 0], [0.09, 0, -3.19]]}, {"site": "S2", "mean": -2.5, "tensor": [[-2.33, 0, 0.51], [0, -3.97, 0], [0.47, 0, -1.2]]}, {"site": "S3", "mean": -2.53, "tensor": [[-2.17, -0.66, 0], [-0.74, -2.19, 0.57], [-0.06, 0.42, -3.22]]}], "infrared_active_frequencies_cm-1": [60, 60, 84, 97, 109, 122, 157, 159, 172, 176, 197, 247, 252, 286, 290, 309, 325, 326], "permittivity_that_each_adds": [0.01, 0.05, 0.35, 0.75, 0.86, 2.26, 0.49, 3.85, 0.27, 0.61, 0.62, 0.19, 0.81, 0.18, 0.11, 0.28, 0.07, 0.03], "other_optical_frequencies_cm-1": [59, 74, 79, 91, 119, 121, 150, 152, 206, 206, 233, 243, 260, 296, 302, 303, 349, 360], "highest_polar_longitudinal_frequency_cm-1": 357}, "ground_state": {"method": "r²SCAN+rVV10", "program": "dft", "energy_above_hull_meV_per_atom": 54, "magnetic_order": "none"}, "notes_on_the_results": {"notes": ["Of the 11.8 that the ions add to the mean permittivity, 3.85 comes from the vibration at 159 cm⁻¹ (kinetic energy 77% S and 23% Hf) and 2.26 from that at 122 cm⁻¹ (55% Hf and 40% S). The lowest vibration that adds 0.1 or more is at 84 cm⁻¹ (49% Ba, 38% Hf and 13% S), and adds 0.35. The polar vibrations' mean frequency, weighted by what each adds and taken over inverse squares, is 140 cm⁻¹.", "The lowest optical vibration's kinetic energy is 72% Hf and 19% Ba, and the highest one's 100% S.", "The structure's symmetry forbids piezoelectricity."]}, "run_times": {"this_property": ["r²SCAN+rVV10 finite-difference Γ-point phonons with their ground state (13 atoms, 48 k-points): 3.3 min on 16 vCPUs (AMD EPYC).", "r²SCAN DFPT permittivity and Born charges with their ground state (13 atoms, 48 k-points, further k-points of its own for the field's response): 44 s on 16 vCPUs (AMD EPYC).", "Together these used 65 vCPU-minutes."]}}